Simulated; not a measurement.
{"formula": "BiMoF6", "space_group": "R-3", "property": "refractive index and optical absorption", "method": {"name": "r²SCAN+U by independent particles, moved to HSE06's gap, without excitons, local fields, phonons or spin–orbit coupling", "program": "dft", "known_error": "We have no test on magnets, and in our tests on 54 other crystals with direct gaps over 1.2 eV, it missed the refractive index measured below the gap by 3% on average."}, "notes": ["Spin–orbit coupling, which is left out, may change the gap and this spectrum.", "The onsets share the error of HSE06's gap. In our one test on a magnet of a 4d or 5d metal HSE06's gap was about 2 eV wider than the measured one, and in 44 magnetic insulators of 3d metals it missed by 0.7 eV on average.", "Coordinates of k are in the reciprocal axes of the conventional cell.", "The remaining notes are on the crystal's structure and ground state.", "The gap in r²SCAN+U may be too narrow, but a U on Mo or W can also open a gap in a crystal that is really a metal.", "r²SCAN+U can choose the wrong magnetic order, or give one to a crystal that really has none."], "caution": "The crystal's structure or ground state is in some doubt; see the notes after the results.", "values": {"refractive_index_at_long_wavelengths": 1.69, "electronic_permittivity": 2.85, "refractive_index_at_589_nm": 1.72, "refractive_index_at_589_nm_by_polarisation": {"across c": 1.71, "along c": 1.74}, "birefringence_at_long_wavelengths": 0.023, "birefringence_at_589_nm": 0.025, "abbe_number": 28, "onset_of_direct_absorption_at_1_per_μm_eV": 3.86, "onset_above_band_gap_eV": 0.33, "onset_of_direct_absorption_at_10_per_μm_eV": 5.89, "direct_absorption_at_589_nm_per_μm": 0, "efficiency_of_an_ideal_solar_cell_0.5_μm_thick_by_direct_absorption_percent": 0.2}, "structure": {"cell": {"a": 5.388, "c": 15.496}, "sites": [["Bi", "3a", 0, 0, 0], ["Mo", "3b", 0, 0, 0.5], ["F", "18f", 0.0208, 0.3648, 0.2465]], "relaxed_in": "r²SCAN+U (U = 2.7 eV on Mo)", "starting_structure": "a calculated one from the Alexandria database"}, "ground_state": {"method": "r²SCAN+U", "program": "dft", "energy_above_hull_meV_per_atom": 56, "magnetic_order": "ferromagnetic", "kind_of_order_is_decided_in_this_method": false}, "notes_on_the_results": {"notes": ["Every transition is moved down by 0.11 eV, which makes the least direct gap 3.73 eV, as in HSE06. The band gap in HSE06 is 3.53 eV, and without phonons nothing is absorbed between the two.", "The transition across r²SCAN+U's least direct gap, at the zone-boundary point k = (0.5, 0, 0.5), is forbidden or nearly so: its Kane energy 2|p|²/m is under 0.01 eV. The first transition at that point whose mean Kane energy is 1 eV or more lies 1.72 eV higher.", "The polarisations' onsets lie close together: their spread, from where one reaches 1 per μm to where all do, is 0.06 eV.", "Up to 11 eV, the mean ε₂, smoothed, has peaks of 0.57 at 5.0 eV, 3.7 at 6.5 eV and 3.9 at 8.6 eV.", "In a magnet one shift for all transitions is crude, and those within an ion's own shell, which colour many such crystals, are missing. With Bi, spin–orbit coupling could lower the edge by anything from almost nothing to about 1.2 eV, depending on which states form it. If p, d or f levels of Bi form a band edge, spin–orbit coupling mixes them, which can brighten a weak or forbidden transition, though not one that parity forbids.", "The remaining notes are on the crystal's structure and ground state.", "The magnetic order is undecided, since the lowest states are too close to rank with confidence.", "The gap depends on the order: in r²SCAN+U and on the same k-points, another state, with opposed spins and no net moment, has a gap that is 0.25 eV wider."]}, "run_times": {"this_property": ["HSE06 single point with band energies (8 atoms, 50 k-points, bands at 2 k-points, spin-polarised): 20 s on 16 vCPUs (AMD EPYC).", "PBEsol+U single point (8 atoms, 25 k-points, spin-polarised): 6 s on 4 vCPUs (AMD EPYC).", "HSE06 single point (8 atoms, 50 k-points, spin-polarised): 32 s on 16 vCPUs (AMD EPYC).", "r²SCAN+U single point with independent-particle optics, 2 runs (8 atoms, 392 k-points, spin-polarised): 47 s (1 k-point for the optics, 21 empty bands) and 11 min (33 empty bands) on 4 vCPUs (AMD EPYC).", "Together these used 63 vCPU-minutes."]}}